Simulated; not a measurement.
{"formula": "Tl2NbO3F", "space_group": "I4mm", "property": "relaxed structure and formation energy", "method": {"name": "r²SCAN+rVV10", "program": "our DFT code", "known_error": "On layered crystals in our tests, it missed measured formation enthalpies by 0.08 eV per atom and volumes by 1.9% on average. Its competing phases and elements may have used any of our builds. Put on one zero, their energies agreed within 0.13 meV per atom in nine of ten, but about one magnetic run in fifty ended in another state."}, "notes": ["A learned potential took the relaxation's first steps, and DFT finished it. No distortion of lower symmetry was looked for, except any that an order of spins or orbitals brings, so the crystal may be unstable against one.", "The values with spin–orbit coupling rest on a further run, with no atom moved. All the others leave it out. In our tests on six compounds, our DFT code and VASP differed by 0.01 eV per atom on average in the coupling's effect on the formation energy.", "The hull is built from a list of measured and predicted phases of these elements, in the same method. Most of those were relaxed by a learned potential and then loosely by DFT, which in a few left the potential's cell as it was.", "In our tests the cohesive energies of 22 transition metals missed by 0.4 eV per atom on average, and a compound carries its elements' errors in proportion.", "Without spin–orbit coupling, which lowers free atoms of Tl, Pb, Bi and Po, the cohesive energy is too high.", "A label such as Tl1 counts that element's sites, in the structure's order.", "The formation energy is relative to hcp Tl, bcc Nb, O₂ molecules and F₂ molecules.", "Our list of phases has no other structure of this formula, so none was compared.", "The gap in r²SCAN+rVV10 is typically 20 to 30% too narrow, by our tests."], "structure": {"cell": {"a": 3.941, "c": 14.914}, "sites": [["Tl", "2a", 0, 0, 0], ["Tl", "2a", 0, 0, 0.3163], ["Nb", "2a", 0, 0, 0.6557], ["O", "2a", 0, 0, 0.7775], ["O", "4b", 0, 0.5, 0.1378], ["F", "2a", 0, 0, 0.5071]], "relaxed_in": "r²SCAN+rVV10", "before_relaxation": {"source": "a calculated one, made by putting other elements into a structure from the Materials Project or the Crystallography Open Database and relaxing it with the learned potential PET-OMat", "space_group": "I4mm", "cell": {"a": 4.011, "c": 15.488}, "sites": [["Tl", "2a", 0, 0, 0], ["Tl", "2a", 0, 0, 0.3114], ["Nb", "2a", 0, 0, 0.6523], ["O", "2a", 0, 0, 0.7718], ["O", "4b", 0, 0.5, 0.1356], ["F", "2a", 0, 0, 0.5041]]}}, "values": {"formation_energy_eV_per_atom": -2.234, "energy_above_hull_meV_per_atom": 0, "cohesive_energy_eV_per_atom": 5.22, "band_gap_eV": 2.14, "gap_is_direct": false, "least_direct_gap_eV": 2.8, "density_g_per_cm3": 8.15, "volume_Å3_per_atom": 16.55, "magnetic_order": "none", "formation_energy_with_spin_orbit_eV_per_atom": -2.182, "band_gap_with_spin_orbit_eV": 2.12, "least_direct_gap_with_spin_orbit_eV": 2.78, "dimensions_of_bonding": 3, "is_polar": true, "nearest_neighbours_Å": {"Nb–O": 1.82, "Nb–F": 2.22, "Tl–F": 2.79}, "neighbours": {"Tl1": "4 F at 2.79 Å and 4 O at 2.85 Å [1 more O at 3.32 Å]", "Tl2": "1 F at 2.85 Å and 4 O at 2.85 Å [TlFO₄ square pyramid; 4 more O at 3.31 Å]", "Nb": "5 O (1 at 1.82 and 4 at 1.99 Å) and 1 F at 2.22 Å [NbO₅F octahedron, uneven bonds, angles 82 to 98°]", "O1": "1 Nb at 1.82 Å and 4 Tl at 2.85 Å", "O2": "2 Nb at 1.99 Å (165° apart) and 2 Tl at 2.85 Å", "F": "1 Nb at 2.22 Å and 5 Tl (4 at 2.79 and 1 at 2.85 Å)"}, "shortest_distances_of_other_pairs_Å": {"Tl–Nb": 3.63, "Tl–Tl": 3.91, "Nb–Nb": 3.94}, "lowest_mixture_of_other_formulas": [{"formula": "TlNbO3", "space_group": "Cc", "share_of_atoms": 0.714, "formation_energy_eV_per_atom": -2.359, "structure_is_from": "the Materials Project"}, {"formula": "TlF", "space_group": "Pbcm", "share_of_atoms": 0.286, "formation_energy_eV_per_atom": -1.889, "structure_is_from": "the Materials Project"}], "energy_above_that_mixture_meV_per_atom": -9}, "notes_on_the_results": {"notes": ["Through its 4 O and 4 F, Tl1 shares faces with 4 Tl and 4 Nb, and corners with 8 Tl. Through its 4 O and 1 F, Tl2 shares edges with 4 Tl, and corners with 8 Tl (Tl–F/O–Tl 88 to 157°) and 5 Nb. Through its 5 O and 1 F, Nb shares faces with 4 Tl, and corners with 5 Tl and 4 Nb (Nb–O–Nb 165°).", "No moments survive from a start with parallel spins.", "The band gap is indirect, from a point near k = (0.43, 0, 0.91) to Γ. The least direct gap lies at Γ. Here k is in the reciprocal axes of the conventional cell."]}, "run_times": {"relaxation_and_ground_state": ["Our DFT code, r²SCAN+rVV10 single point, 2 runs (7 atoms): 5 s (75 k-points) and 7 s (72 k-points, spin-polarised) on 4 vCPUs (AMD EPYC).", "Our DFT code, r²SCAN+rVV10 relaxation (7 atoms, 72 k-points, 10 steps): 11 s on 4 vCPUs (AMD EPYC).", "Our DFT code, r²SCAN+rVV10 relaxation (7 atoms, 400 k-points, 2 steps): 5 s on 16 vCPUs (AMD EPYC).", "Our DFT code, r²SCAN+rVV10 single point with band energies, 2 runs (7 atoms, 72 k-points): 6 s (bands at 61 k-points) and 6 s (bands at 9 k-points) on 4 vCPUs (AMD EPYC).", "Our DFT code, r²SCAN+rVV10+SOC single point with band energies (7 atoms, 75 k-points, bands at 8 k-points): 10 s on 4 vCPUs (AMD EPYC).", "Together these used 4.3 vCPU-minutes."]}}